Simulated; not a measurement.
{"formula": "KSiH3", "space_group": "Pnma", "property": "Bader charges", "method": {"name": "r²SCAN, with Bader's analysis of the density", "program": "our DFT code", "known_error": "In our tests on over 100 crystals, our DFT code's and VASP's mean charges of an element differed by 0.01 e in the median, and by about 0.3 e at most, in perchlorates, where our DFT code's match a calculation with all the electrons."}, "notes": ["A Bader charge is not an oxidation state: in a salt it's usually smaller, and in an alloy it also counts how the atoms share the space.", "Our own script averages the atoms' charges, and gives any maximum of the density on a bond between two like atoms of a non-metal or metalloid to those atoms.", "The remaining notes are on the crystal's structure and ground state.", "The gap in r²SCAN is typically 20 to 30% too narrow, by our tests."], "values": {"mean_charges_e": {"K": 0.83, "Si": 1.37, "H": -0.73}, "mean_basin_volumes_Å3": {"K": 21.5, "Si": 20.6, "H": 12.6}}, "structure": {"cell": {"a": 8.761, "b": 5.343, "c": 6.832}, "sites": [["K", "4c", 0.188, 0.25, 0.1529], ["Si", "4c", 0.0463, 0.25, 0.6533], ["H", "4c", 0.3745, 0.25, 0.8051], ["H", "8d", 0.0794, 0.0408, 0.8033]], "relaxed_in": "r²SCAN", "starting_structure": "a measured one from the Crystallography Open Database"}, "ground_state": {"method": "r²SCAN", "program": "our DFT code", "energy_above_hull_meV_per_atom": 40, "magnetic_order": "none"}, "run_times": {"this_property": ["Our DFT code, r²SCAN single point with Bader charges (20 atoms, 120 k-points): 13 s on 4 vCPUs (AMD EPYC)."]}}